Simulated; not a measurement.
{"formula": "MnGeP2", "space_group": "I-42d", "property": "relaxed structure and ground state", "method": {"name": "vdW-DF3-opt2", "program": "VASP 6.6.1", "in_general": "The crystal is relaxed with density functional theory in VASP, a plane-wave PAW code, using vdW-DF3-opt2, a nonlocal van der Waals functional, with spin. DFT starts from a learned potential's guess (PET-MAD or PET-OMat) where that lies near the starting structure, and from the starting structure too where the guess goes far. A few collinear magnetic orders are tried wherever a moment survives, and the relaxation keeps the starting symmetry unless such an order lowers it. All this is at 0 K, for perfectly ordered crystals, without zero-point energy, spin–orbit coupling or a Hubbard U. VASP gives the energies, forces and stresses, and our own optimiser moves the atoms and the cell, with the stress corrected for the finite cutoff.", "caveats": ["This functional's exchange is a GGA's, which makes a magnetic insulator's gap far too narrow, or closes it. In our test rev-vdW-DF2 gave NiCl₂ 1.0 eV, where HSE06 gave 4.2."]}, "notes": ["This functional's exchange is a GGA's, which makes a magnetic insulator's gap far too narrow, or closes it. In our test rev-vdW-DF2 gave NiCl₂ 1.0 eV, where HSE06 gave 4.2."], "values": {"volume_Å3_per_atom": 19.84, "density_g_per_cm3": 3.97, "formation_energy_eV_per_atom": -0.062, "band_gap_eV": 0.27, "least_direct_gap_eV": 0.43, "magnetic_order": "antiferromagnetic", "net_spin_moment_μB_per_formula_unit": 0.0, "largest_atomic_spin_moment_μB": 3.29}, "structure": {"cell": {"a": 5.502, "c": 10.485}, "sites": [["Mn", "4a", 0, 0, 0], ["Ge", "4b", 0, 0, 0.5], ["P", "8d", 0.2486, 0.25, 0.125]], "relaxed_in": "vdW-DF3-opt2", "starting_structure": "a calculated one from the Alexandria database", "before_relaxation": {"space_group": "I-42d", "cell": {"a": 5.5, "c": 10.689}, "sites": [["Mn", "4a", 0, 0, 0], ["Ge", "4b", 0, 0, 0.5], ["P", "8d", 0.2387, 0.25, 0.125]]}}, "notes_on_the_results": {"notes": ["Relaxed MnGeP₂: space group I-42d, 8 atoms in the primitive cell, 19.84 Å³ per atom, 3.97 g/cm³", "Neighbours: Mn has 4 P at 2.34 Å [MnP₄ tetrahedron]. Ge has 4 P at 2.35 Å [GeP₄ tetrahedron]. P has 2 Mn at 2.34 Å and 2 Ge at 2.35 Å. The shortest Mn–Mn distance is 3.80 Å, Mn–Ge 3.80 Å and Ge–Ge 3.80 Å.", "Formation energy: −0.062 eV per atom, from antiferromagnetic fcc Mn (space group Fm-3m, not its usual form), Ge (space group Fd-3m) and black P (space group Cmce; measured enthalpies usually start from red P or else from white P, which lies higher).", "Magnetism: antiferromagnetic, with no net moment. Spins are opposed in all of the Mn–Mn pairs at 3.80 Å and in none at 5.50 Å. The spins form alternating (001) layers, 2.6 Å apart. The moments within atomic spheres, whose radii are about 0.4 of each atom's shortest bond and so grow with it, are Mn ±3.29 μB.", "This is the lowest state found from 14 collinear starts. On one structure close to the final one, rougher runs with fewer k-points give the states these energies in meV per Mn, by the share of Mn–Mn pairs that are opposed: this order (all at 3.80 Å and none at 5.50 Å), −262; 3/4 at 3.80 Å and half at 5.50 Å, −199; half at 3.80 Å and none at 5.50 Å, −105; half at 3.80 Å and all at 5.50 Å, −102; parallel, 0. With each relaxed and with the full k-points, this state lies 207 meV per Mn below parallel spins. The list leaves out further states, from −51 up. In the list, the states at −199, −105, −102 and 0 are metals.", "Band gap (vdW-DF3-opt2): 0.27 eV, indirect, from the zone-boundary point k = (0.5, 0.5, 0.5) to the zone-boundary point k = (0, 0, 1). The least direct gap is 0.43 eV, at a point near k = (0.05, 0.01, 1). Here k is in the reciprocal axes of the conventional cell."]}, "run_times": {"this_calculation": ["The learned potential PET-OMat, first guess at the structure, which DFT may not use (8 atoms): 13 s on 4 vCPUs (AMD EPYC).", "VASP, vdW-DF3-opt2 single point, 14 runs (8 atoms): from 40 s (32 k-points, spin-polarised, light settings) to 2.5 min (288 k-points, spin-polarised) on 16 vCPUs, summing to 18 min.", "VASP, vdW-DF3-opt2 single point, 8 runs (16 atoms, spin-polarised, light settings): from 2.1 min (72 k-points) to 3.1 min (108 k-points) on 32 vCPUs, summing to 21 min.", "The learned potential PET-OMat, finite-difference Hessian to precondition DFT's relaxation, 3 runs (8 atoms): 11 to 13 s each on 4 vCPUs (AMD EPYC), summing to 35 s.", "VASP, vdW-DF3-opt2 relaxation, 3 runs (8 atoms, 147 k-points, spin-polarised): from 5.2 min (5 steps) to 11 min (6 steps) on 16 vCPUs, summing to 24 min.", "VASP, vdW-DF3-opt2 single point with band energies (8 atoms, 147 k-points, bands at 150 k-points, spin-polarised): 5.8 min on 16 vCPUs (AMD EPYC).", "Together these used 24 vCPU-hours."]}}